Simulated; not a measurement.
{"formula": "AlVTe2O8", "space_group": "P2_1/c", "property": "a calculation that gave no result", "of": "a U for most anions' p and metals' d shells, and the gap", "method": {"name": "ACBN0, starting from the crystal as relaxed in r²SCAN+rVV10", "program": "Octopus 16.4", "in_general": "ACBN0 gives most anions' p shells and most metals' filled or filling d shells a U, from their Hartree–Fock energy, self-consistently in PBEsol without spin–orbit coupling. Its orbitals aren't orthogonalised, which can change gaps by 1 eV. A magnet starts from its ground state's order, and its orbitals' states aren't searched. On 67 crystals, four magnetic, our tests missed measured gaps by 0.5 eV on average, and by up to 2.4. Our own scripts read the gaps from them."}, "notes": ["Its times may leave out other runs that it had begun."], "structure": {"cell": {"a": 7.846, "b": 4.8, "c": 17.574, "beta": 113.23}, "sites": [["Al", "4e", 0.011, 0.2498, 0.1758], ["V", "4e", 0.2766, 0.2272, 0.4288], ["Te", "4e", 0.205, 0.6723, 0.0675], ["Te", "4e", 0.3339, 0.7373, 0.7796], ["O", "4e", 0.0332, 0.0798, 0.5796], ["O", "4e", 0.0989, 0.0449, 0.9008], ["O", "4e", 0.0991, 0.5689, 0.2501], ["O", "4e", 0.2226, 0.5675, 0.8624], ["O", "4e", 0.2342, 0.0769, 0.2148], ["O", "4e", 0.3335, 0.1094, 0.5336], ["O", "4e", 0.3738, 0.6116, 0.1795], ["O", "4e", 0.4522, 0.1234, 0.9196]], "relaxed_in": "r²SCAN+rVV10", "starting_structure": "a measured one from the Crystallography Open Database"}, "notes_on_the_results": {"notes": ["The calculation was stopped at our limit on time or memory, which doesn't show that ACBN0 fails here."]}, "run_times": {"this_calculation": ["Octopus, PBEsol ACBN0 self-consistent DFT+U ground state, unfinished (48 atoms, 16 k-points, 28×46×96 real-space grid): 19 min on 32 vCPUs (Intel Xeon)."]}}